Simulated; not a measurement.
{"formula": "Ag2CdZn3Ga2S8", "space_group": "P1", "property": "self-trapping of a carrier as a small polaron", "of": {"carrier": "electron"}, "method": {"name": "r²SCAN supercell at one k-point, searched from several distortions in PBEsol, with the carrier's self-interaction avoided by taking its energy from an orbital of the distorted, neutral cell and its forces from a run with a twentieth of it, and corrected for the cell's size", "program": "VASP 6.6.1, with our DFT code for the permittivities, and pydefect 0.10.1 for the correction", "known_error": "In 34 cases in oxides and halides, of which only three were free holes, it agreed with measurement on whether a carrier traps itself."}, "notes": ["A starting distortion around a single atom was calculated for Ga and Zn, and for no other element. A lower state may have been missed, since the starting structures covered two of the three sites of Zn.", "Only a few of the crystal's bonds and sites were distorted, so a trap elsewhere isn't ruled out.", "The remaining notes are on the crystal's structure and ground state.", "r²SCAN puts Cu's and Ag's filled d levels too high, so such a compound's gap is typically 0.6 to 1.1 eV too narrow, and can close."], "structure": {"cell": {"a": 6.421, "b": 6.683, "c": 7.917, "alpha": 90.15, "beta": 90.03, "gamma": 89.86}, "sites": [["Ag", "1a", 0, 0, 0], ["Ag", "1a", 0.4882, 0.3203, 0.515], ["Cd", "1a", 0.9903, 0.4999, 0.2605], ["Zn", "1a", 0.4889, 0.8412, 0.2557], ["Zn", "1a", 0.4868, 0.833, 0.7584], ["Zn", "1a", 0.9888, 0.4995, 0.7581], ["Ga", "1a", 0.4896, 0.3445, 1.0032], ["Ga", "1a", 0.985, 0.9879, 0.5137], ["S", "1a", 0.3424, 0.9647, 0.5087], ["S", "1a", 0.3532, 0.5067, 0.775], ["S", "1a", 0.3851, 0.5047, 0.2431], ["S", "1a", 0.3915, 0.0129, 0.0058], ["S", "1a", 0.8438, 0.3524, 0.9934], ["S", "1a", 0.8523, 0.8547, 0.2726], ["S", "1a", 0.8528, 0.823, 0.7412], ["S", "1a", 0.8839, 0.3138, 0.5241]], "relaxed_in": "r²SCAN", "starting_structure": "a calculated one from the Materials Project"}, "values": {"trapping_energy_eV": 0.0}, "ground_state": {"method": "r²SCAN", "program": "our DFT code", "energy_above_hull_meV_per_atom": 8, "magnetic_order": "none"}, "notes_on_the_results": {"notes": ["The supercell has 64 atoms, and its images lie 12.2 Å apart. In that cell, at one mean-value k-point, away from Γ, VASP relaxed four starting distortions with PBEsol, in which none bound the electron, and then the likeliest that hadn't stayed localised with r²SCAN. In r²SCAN, at that k-point, the undistorted cell's lowest empty orbital is 52% on S, 18% on Zn, 16% on Ga, 8% on Ag and 6% on Cd, counting only what lies within spheres about the atoms, which would miss much of it if it is s-like.", "No self-trapped electron was found. Held on a single Ga (one with 4 S neighbours), it costs 0.8 eV more than a free one in PBEsol. From the likeliest other starting structure it spread too far to count as localised in both functionals, even when the forces that it exerts on the atoms were artificially increased. So the trapping energy is given as 0. A large polaron, wider than the cell, isn't ruled out."]}, "run_times": {"this_property": ["Our DFT code, r²SCAN single point (16 atoms, 36 k-points): 23 s on 4 vCPUs (AMD EPYC).", "Our DFT code, r²SCAN DFPT Γ-point phonons, permittivity and Born charges with their ground state (16 atoms, 48 k-points, further k-points of its own for the field's response): 3.4 min on 16 vCPUs (AMD EPYC).", "pydefect, finite-size charge corrections, 2 runs: 3 to 4 s each on 4 vCPUs (AMD EPYC)."]}}